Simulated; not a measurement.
{"property": "hyperfine couplings of a paramagnetic defect, as ESR and ENDOR would see them", "host": "3C-SiC", "formula": "SiC", "defect": "B on a site of C next to a vacancy of C", "symbol": "B_C–v_C", "charge": 0, "spin_S": "1/2", "method": "Every coupling is calculated by DFT, and not measured, in the plane-wave PAW program VASP 6.6.1 (a patched build), with the tensors as in Szász, Hornos, Marsman and Gali (Phys. Rev. B 88, 075202). Each is under its method's name: the screened hybrid HSE06; DD-PBE0, an unscreened hybrid with a share of 1/ε∞ = 0.153 of exact exchange (with ε∞ from r²SCAN in our DFT code); the meta-GGA r²SCAN; or the GGA PBEsol. With less exact exchange a trapped carrier tends to spread further. The cell has 216 sites, on r²SCAN's lattice from our DFT code, with the Γ point alone, a cutoff of 400 eV and the PAW files B, C and Si_GW. The starting structure and the spin came from an earlier search over sites, shapes and spins, in r²SCAN and HSE06 in our DFT code. HSE06 relaxed it at that spin, aiming at forces under 0.05 eV/Å. Each method was then made self-consistent at that one structure and spin, from HSE06's orbitals. The contact term includes VASP's perturbative term for the core's polarisation at B and C, which VASP finds with a GGA's potential in every method. It leaves out the frozen core's polarisation at Si. The calculation is scalar-relativistic, with no spin–orbit coupling, and so has no g shift and no orbital term. It has no vibrations either. Nuclear spins, moments and abundances are from EasySpin's table, after Stone (IAEA INDC(NDS)-0658 and 0650).", "lab_check": "For nuclei other than transition-metal guests' own, the method passed its check against 73 measured couplings of 45 centres: HSE06's median error in a coupling's size was 7%, with 65 within 30%. DD-PBE0's was 7%, r²SCAN's 10% and PBEsol's 19%. HSE06's median error in 16 measured quadrupole couplings' sizes was 8%, and 58 of 71 centres had the point group of their source's model. Signs weren't checked, and many of the measured values were read from abstracts or from others' tables. Another 8 measured centres have no finished calculation.", "known_error": "In tests in HSE06 on a few centres, the largest coupling of the atom with the most spin changed by up to 7% in a cell twice as large (5 centres, in SiC, AlN, Si₃N₄ and HfO₂), by up to 3% with a higher cutoff and finer grids (9 centres), and by under 1% when relaxed further (10). In the first two of those tests, weaker couplings changed by up to 11% and 6%. All of those were at the Γ point. For five more centres in smaller cells of InGaZnO₄, In₂O₃ and ZnO, three of them at a mean-value point, the higher cutoff and finer grids changed none by over 4%. In narrower gaps the spin reaches further, and the errors are larger: for Se⁺ in Si, in PBEsol, 512 sites on a mesh changed the nearest Si's coupling by about 20%, and a weaker one by over a factor of two. Each PAW file was tested on a few small radicals or free ions, against all-electron X2C in PySCF in the same functional, with the coupling's operator by our own code. Each isotope below has VASP's error in a for the worst test with s-like spin, and for the worst with pure p or d spin, whose a comes from polarisation alone, where there was such a test. Those errors are percentages of the all-electron HSE06 value, and a positive one lies on the side away from zero. With p or d spin, much of r²SCAN's and PBEsol's difference from HSE06 in a is this error in the core's treatment, so b and the atoms' spins compare the functionals more fairly. The field gradients weren't tested in that way. Quadrupole couplings of B, Zn, Ga, Ge and In may be somewhat off. Searching 61 defects again, with three times the random moves, found a lower state at 7 of their 183 stable charges (4%).", "definitions": "Couplings are for H = S·A·I, with the state's whole spin S, and include the sign of the isotope's magnetic moment. The isotropic part a is the contact term. The axial part b is half of the dipolar principal value of largest size, so an axial tensor has a + 2b along its axis and a − b across it. At g = 2, 28.0 MHz splits a line by 1 mT. Vzz is the electric field gradient's principal value of largest size, and η is |Vxx − Vyy|/|Vzz|. In the methods other than HSE06, b and Vzz are from the principal values whose axes lie nearest to HSE06's. An atom's spin is the net spin, in electrons, of all the space that is nearer to it than to any other atom, so a vacancy's is shared among its neighbours. The parts by angular momentum are those within its PAW sphere, which misses much of a diffuse orbital and can take in some of a neighbour's. Places are in Å from the defect's middle. They and the axes are in the Cartesian frame of the primitive cell below. A small v is a vacancy.", "notes": ["In PBEsol a level is partly filled, or a filled one lies above an empty one, so there the state isn't a gapped ground state at this spin.", "No mesh was run in this host to show the one k-point's error. In most centres in 4H-SiC a mesh moves some shell's coupling by over a tenth in PBEsol, so some here are probably as rough."], "structure_in_HSE06": {"in_words": "One B lies on a 4-fold site of C, with 4 Si at 1.92 to 1.97 Å. A 4-fold site of C is empty, 2.97 Å from the B.", "atoms_as_element_x_y_z_spin": ["B -1.05 0.00 -1.05 0.00", "Si 2.10 -1.19 2.11 0.18", "Si -0.02 1.19 2.10 0.15", "Si -2.23 1.11 -0.01 0.00", "Si -0.01 1.11 -2.23 0.00", "Si -0.02 -1.24 -0.01 0.13", "Si 2.10 1.20 -0.02 0.15", "Si -2.19 -1.12 -2.19 0.00"]}, "spin_on_all_atoms_by_element": {"HSE06": {"B": 0.0, "C": 0.31, "Si": 0.69}, "DD-PBE0": {"B": 0.0, "C": 0.31, "Si": 0.69}, "r²SCAN": {"B": 0.0, "C": 0.3, "Si": 0.69}, "PBEsol": {"B": 0.0, "C": 0.29, "Si": 0.71}}, "isotopes": {"¹¹B": {"I": "3/2", "γ/2π_MHz/T": 13.663, "Q_barn": 0.04059, "natural_abundance_percent": 80.1, "tests_on_radicals": {"with s-like spin": {"all_electron_a_in_HSE06_MHz": 375, "VASP's_error_percent": {"HSE06": 1, "r²SCAN": 2, "PBEsol": 4}}, "with pure p spin": {"all_electron_a_in_HSE06_MHz": -22.0, "VASP's_error_percent": {"HSE06": 99, "r²SCAN": -81, "PBEsol": 5}}, "VASP's_error_in_b_in_HSE06_percent": 2}}, "²⁹Si": {"I": "1/2", "γ/2π_MHz/T": -8.465, "natural_abundance_percent": 4.6832, "tests_on_radicals": {"with s-like spin": {"all_electron_a_in_HSE06_MHz": -416, "VASP's_error_percent": {"HSE06": 1, "r²SCAN": -5, "PBEsol": 2}}, "with pure p spin": {"all_electron_a_in_HSE06_MHz": -145, "VASP's_error_percent": {"HSE06": 3, "r²SCAN": -15, "PBEsol": 8}}, "VASP's_error_in_b_in_HSE06_percent": -1}}, "¹³C": {"I": "1/2", "γ/2π_MHz/T": 10.708, "natural_abundance_percent": 1.07, "tests_on_radicals": {"with s-like spin": {"all_electron_a_in_HSE06_MHz": 288, "VASP's_error_percent": {"HSE06": 1, "r²SCAN": 9, "PBEsol": 5}}, "with pure p spin": {"all_electron_a_in_HSE06_MHz": 83.2, "VASP's_error_percent": {"HSE06": 5, "r²SCAN": 40, "PBEsol": 19}}, "VASP's_error_in_b_in_HSE06_percent": 3}}}, "about_the_shells": "No symmetry was imposed on the runs. The approximate point group has those of the crystal's operations that keep the nearby atoms within 0.07 Å (0.2 Å in a flexible network, if its bonds match), and the main spins and their couplings within 15%, in HSE06 or on a mesh if one was run. Spins and tensors are averaged over it, since the supercell and its k-point often have less symmetry than the defect. Where they split like nuclei by more than that, the group found is too low. A shell is the nuclei of one element that lie about as far from the defect's middle and whose principal values match within about 5% of the largest, by symmetry or by chance. Its values are their mean, and its place, neighbours and axis are those of one of them. Only the defect's own atoms, those with the most spin and the most strongly coupled are given, and none that lies nearly as close to the defect's image in the next cell. The values are for one frozen structure, whose spin can be gathered on fewer atoms than ESR finds. A real centre that hops or tunnels between like distortions shows their average, and one on another of the host's sites may differ.", "approximate_point_group": "Cs", "shells": [{"nucleus": "¹¹B", "count": 1, "role": "the defect's own", "place_Å": "-1.05 0.00 -1.05", "from_the_nearest_atom_with_the_most_spin_Å": 4.62, "neighbours": "4 Si at 1.92 to 1.97 Å", "spin_on_each_atom": {"HSE06": 0.001, "DD-PBE0": 0.003, "r²SCAN": 0.002, "PBEsol": 0.004}, "spin_in_its_sphere_in_HSE06": {"p": 0.001}, "isotropic_a_MHz": {"DD-PBE0": -1.79, "r²SCAN": -1.85}, "core's_part_of_a_in_HSE06_MHz": -0.36, "axial_b_MHz": {"HSE06": 0.72, "DD-PBE0": 0.75, "r²SCAN": 0.77, "PBEsol": 0.43}, "principal_values_in_HSE06_MHz": [-2.88, -2.82, -0.68], "axis_of_b_in_HSE06": "0.15 0.98 0.15", "quadrupole_coupling_eQVzz/h_MHz": {"HSE06": 0.81, "DD-PBE0": 0.81, "r²SCAN": 0.82, "PBEsol": 0.81}, "η_in_HSE06": 0.3}, {"nucleus": "²⁹Si", "count": 1, "role": "the one with the most spin in HSE06", "place_Å": "2.10 -1.19 2.11", "neighbours": "3 C at 1.87 to 1.92 Å", "spin_on_each_atom": {"HSE06": 0.18, "DD-PBE0": 0.176, "r²SCAN": 0.178, "PBEsol": 0.087}, "spin_in_its_sphere_in_HSE06": {"s": 0.018, "p": 0.059, "d": 0.007}, "isotropic_a_MHz": {"DD-PBE0": -155, "r²SCAN": -177}, "axial_b_MHz": {"HSE06": -20.8, "DD-PBE0": -20.2, "r²SCAN": -20.6}, "principal_values_in_HSE06_MHz": [-201, -140, -137], "axis_of_b_in_HSE06": "0.64 -0.43 0.64"}, {"nucleus": "²⁹Si", "count": 2, "place_Å": "-0.02 1.19 2.10", "from_the_nearest_atom_with_the_most_spin_Å": 3.19, "neighbours": "3 C at 1.86 to 1.91 Å", "spin_on_each_atom": {"HSE06": 0.147, "DD-PBE0": 0.145, "r²SCAN": 0.148, "PBEsol": 0.075}, "spin_in_its_sphere_in_HSE06": {"s": 0.013, "p": 0.044, "d": 0.007}, "isotropic_a_MHz": {"DD-PBE0": -111, "r²SCAN": -132}, "axial_b_MHz": {"HSE06": -16.1, "DD-PBE0": -15.8, "r²SCAN": -16.4, "PBEsol": -7.39}, "principal_values_in_HSE06_MHz": [-144, -97.3, -94.8], "axis_of_b_in_HSE06": "-0.64 0.41 0.65"}, {"nucleus": "²⁹Si", "count": 1, "place_Å": "-0.02 -1.24 -0.01", "from_the_nearest_atom_with_the_most_spin_Å": 3.0, "neighbours": "2 C at 1.86 to 1.87 Å and 1 B at 1.92 Å", "spin_on_each_atom": {"HSE06": 0.133, "DD-PBE0": 0.131, "r²SCAN": 0.136, "PBEsol": 0.063}, "spin_in_its_sphere_in_HSE06": {"s": 0.011, "p": 0.035, "d": 0.008}, "isotropic_a_MHz": {"DD-PBE0": -97.9, "r²SCAN": -116}, "axial_b_MHz": {"HSE06": -12.8, "DD-PBE0": -12.6, "r²SCAN": -13.4, "PBEsol": -5.73}, "principal_values_in_HSE06_MHz": [-124, -86.5, -84.2], "axis_of_b_in_HSE06": "0.61 0.50 0.61"}, {"nucleus": "¹³C", "count": 2, "place_Å": "-1.14 2.24 1.06", "from_the_nearest_atom_with_the_most_spin_Å": 4.83, "neighbours": "4 Si at 1.86 to 1.90 Å", "spin_on_each_atom": {"HSE06": 0.034, "DD-PBE0": 0.034, "r²SCAN": 0.034, "PBEsol": 0.019}, "spin_in_its_sphere_in_HSE06": {"s": 0.003, "p": 0.017}, "isotropic_a_MHz": {"DD-PBE0": 19.4, "r²SCAN": 23.3}, "core's_part_of_a_in_HSE06_MHz": -3.19, "axial_b_MHz": {"HSE06": 3.44, "DD-PBE0": 3.44, "r²SCAN": 3.47, "PBEsol": 1.75}, "principal_values_in_HSE06_MHz": [27.0, 16.7, 16.5], "axis_of_b_in_HSE06": "0.73 -0.68 0.05"}, {"nucleus": "¹³C", "count": 2, "place_Å": "1.04 -2.22 3.24", "from_the_nearest_atom_with_the_most_spin_Å": 1.87, "neighbours": "4 Si at 1.87 to 1.88 Å", "spin_on_each_atom": {"HSE06": 0.035, "DD-PBE0": 0.035, "r²SCAN": 0.034, "PBEsol": 0.018}, "spin_in_its_sphere_in_HSE06": {"s": 0.003, "p": 0.017}, "isotropic_a_MHz": {"DD-PBE0": 17.8, "r²SCAN": 21.9}, "core's_part_of_a_in_HSE06_MHz": -3.17, "axial_b_MHz": {"HSE06": 3.46, "DD-PBE0": 3.44, "r²SCAN": 3.51, "PBEsol": 1.68}, "principal_values_in_HSE06_MHz": [25.7, 15.2], "axis_of_b_in_HSE06": "-0.07 -0.64 0.76"}, {"nucleus": "¹³C", "count": 2, "place_Å": "-1.13 -2.25 1.09", "from_the_nearest_atom_with_the_most_spin_Å": 3.56, "neighbours": "4 Si at 1.86 to 1.89 Å", "spin_on_each_atom": {"HSE06": 0.03, "DD-PBE0": 0.03, "r²SCAN": 0.031, "PBEsol": 0.016}, "spin_in_its_sphere_in_HSE06": {"s": 0.003, "p": 0.015}, "isotropic_a_MHz": {"DD-PBE0": 15.6, "r²SCAN": 19.2}, "core's_part_of_a_in_HSE06_MHz": -2.92, "axial_b_MHz": {"HSE06": 3.14, "DD-PBE0": 3.14, "r²SCAN": 3.22, "PBEsol": 1.52}, "principal_values_in_HSE06_MHz": [22.4, 13.0, 13.0], "axis_of_b_in_HSE06": "0.74 0.66 -0.17"}, {"nucleus": "¹³C", "count": 2, "place_Å": "1.07 2.20 3.23", "from_the_nearest_atom_with_the_most_spin_Å": 3.72, "neighbours": "4 Si at 1.86 to 1.89 Å", "spin_on_each_atom": {"HSE06": 0.028, "DD-PBE0": 0.028, "r²SCAN": 0.027, "PBEsol": 0.015}, "spin_in_its_sphere_in_HSE06": {"s": 0.003, "p": 0.013}, "isotropic_a_MHz": {"DD-PBE0": 14.8, "r²SCAN": 18.1}, "core's_part_of_a_in_HSE06_MHz": -2.47, "axial_b_MHz": {"HSE06": 2.79, "DD-PBE0": 2.78, "r²SCAN": 2.84, "PBEsol": 1.37}, "principal_values_in_HSE06_MHz": [21.0, 12.7, 12.6], "axis_of_b_in_HSE06": "0.08 0.63 0.77"}], "agreement_between_methods": {"about": "Each is against HSE06. The overlap is 1 − Σ|s − s′|/Σ(|s| + |s′|) over all atoms, and is 1 where their spins are the same. The counts and the mean are over the shells above that have a principal value of 5 MHz or more in HSE06, and the mean is of the changes' sizes, in the principal value whose axis lies nearest to that of HSE06's largest.", "DD-PBE0": {"overlap_of_the_atoms'_spins": 0.99, "shells_with_the_same_sign_of_a": "7 of 7", "same_strongest_shell": true, "mean_change_in_the_largest_principal_value_percent": 2}, "r²SCAN": {"overlap_of_the_atoms'_spins": 0.99, "shells_with_the_same_sign_of_a": "7 of 7", "same_strongest_shell": true, "mean_change_in_the_largest_principal_value_percent": 13}, "PBEsol": {"overlap_of_the_atoms'_spins": 0.56, "shells_with_the_same_sign_of_a": "7 of 7", "same_strongest_shell": true, "mean_change_in_the_largest_principal_value_percent": 47}}, "host_crystal": {"space_group": "F-43m", "primitive_cell_Å": ["2.1783 -2.1783 0.0000", "-2.1783 0.0000 -2.1783", "2.1783 2.1783 0.0000"], "supercell_matrix": [[-3, 0, 3], [-3, 0, -3], [-3, -6, -3]], "nearest_image_Å": 13.1}, "run_times": ["a rough start in PBEsol or PBEsol+U, an HSE06 relaxation, and the couplings in HSE06 and then in the three other methods, in VASP (215 atoms): 5,505 s on 16 vCPUs (AMD EPYC)."]}